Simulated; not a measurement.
{"formula": "Sr3Cr2O8", "space_group": "R-3m", "property": "surface energy and work function", "of": {"face": "(0 0 0 1)", "termination": "Sr, with 3 O at 0.58 Å beneath it as cut"}, "method": {"name": "r²SCAN on a slab", "program": "dft", "known_error": "In our r²SCAN tests on four faces of Fe and Ni, work functions were 0.25 to 1.0 eV too low, and Fe's mean surface energy matched measurement; other magnets' are untested."}, "notes": ["The slab was started in the crystal's magnetic order, and no other was tried at the face.", "The surface stress is rough: in our test on one face of a metal, it went from 0.8 to 1.9 N/m with the mesh and the thickness.", "The moments are sizes, for each element's outermost atoms, however deep those lie. Each is within a sphere whose radius is about 0.4 of its atom's shortest bond, so a change in that bond at the face changes the value by that alone.", "The cut breaks 22.4 Sr–O (2.60 to 2.62 Å) bonds per nm², for the two new faces together.", "The slab's atoms weren't shaken in DFT, so any distortion that orders the orbitals at the face may have been missed. In our tests with a U on six faces whose ions have a choice of orbitals, shaking lowered two surface energies, by 12 and 23%.", "The slab is bare and stoichiometric. A learned potential (PET-OMat) chose its cut and starting positions, from which r²SCAN relaxed it, with its middle held. A reconstruction may have been missed, and no other thickness was tried.", "The remaining notes are on the crystal's structure and ground state.", "Without a U, r²SCAN can turn an insulating oxide or halide with moments into a metal.", "r²SCAN can give a metal moments that are too large, or that the real one lacks, and can choose the wrong order."], "caution": "Some of these results are doubtful; see the notes after them.", "structure": {"cell": {"a": 5.558, "c": 20.175}, "sites": [["Sr", "3a", 0, 0, 0], ["Sr", "6c", 0, 0, 0.2032], ["Cr", "6c", 0, 0, 0.406], ["O", "6c", 0, 0, 0.323], ["O", "18h", 0.1675, 0.8325, 0.1016]], "relaxed_in": "r²SCAN", "starting_structure": "a measured one from the Crystallography Open Database", "slab": {"atoms": 26, "thickness_A": 13.5, "surface_cell": {"a": 5.54, "b": 5.57, "gamma": 60.2}}}, "values": {"surface_energy_J_per_m2": 0.73, "work_function_eV": 1.83, "tensile_surface_stress_averaged_over_directions_N_per_m": 0.9, "outer_atoms_move_out_from_slab_middle_A": {"Sr": -0.16}, "moment_within_spheres_of_topmost_atoms_μB": {"Cr": 0.65}, "their_moment_within_spheres_in_the_crystal_μB": {"Cr": 0.75}}, "ground_state": {"method": "r²SCAN", "program": "dft", "energy_above_hull_meV_per_atom": 0, "magnetic_order": "ferromagnetic", "kind_of_order_is_decided_in_this_method": false}, "notes_on_the_results": {"notes": ["In r²SCAN+U (U = 1 eV on Cr) the crystal has a gap of 0.50 eV. Here it's relaxed and cut without the U, which our slabs keep only for closed shells, or for magnets with a clear gap. The slab's d or f electrons may still have settled in other orbitals than the crystal's, which isn't checked directly.", "The remaining notes are on the crystal's structure and ground state.", "The magnetic order is undecided, since the lowest states are too close to rank with confidence.", "A distortion to a lower symmetry strains the crystal by up to 0.4% and shifts atoms by up to 0.05 Å, which is averaged out in the structure that is given."]}, "run_times": {"this_property": ["The learned potential PET-OMat, first guess at the structure, which DFT may not use (13 atoms): 12 s on 4 vCPUs (Intel Xeon).", "The learned potential PET-OMat, screening and relaxations of candidate slabs, 3 runs (at most 96 atoms): from 3.6 min (1 face) to 13 min (14 faces) on 16 vCPUs (AMD EPYC), summing to 20 min.", "r²SCAN relaxation in a fixed cell, 4 runs (spin-polarised, cell with vacuum): from 58 s (26 atoms, 49 k-points, 7 steps) to 7.9 min (78 atoms, 20 k-points, 11 steps) on 16 vCPUs (AMD EPYC), summing to 16 min.", "r²SCAN single point, 8 runs (spin-polarised): from 45 s (13 atoms, 10×10×10 k-mesh) to 5.1 min (39 atoms, 100 k-points, cell with vacuum) on 16 vCPUs (AMD EPYC), summing to 21 min.", "Together these used 15 vCPU-hours.", "These runs were for 4 cuts of its faces together."]}}